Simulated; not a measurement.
{"series": "Binding of C₂H₃O₂⁻, to give Bi(III) with n × acetate, at a net charge of +3 − n", "what_changes": "the number of ligands, n", "about": "These values are gathered from the members' own records, and the series may have further members that aren't given here. A pair of members is compared in the methods that have both. The methods disagree on it if two put it in opposite orders, each by more than any stated margin, and it's otherwise too close to tell if one is within that margin. Signs are counted likewise. A percentage is null where the mean size is within the margin. Agreement between methods doesn't show that they're right.", "quantities": [{"quantity": "log₁₀ K of binding, with 12 outer waters", "methods_and_checks": ["Single points in def2-TZVPD and SMD water, with any CCSD(T) in a local approximation (DLPNO) and near its basis limit, on B3LYP-D4's structures and vibrations of the lowest forms that a learned potential proposed, at 25 °C. Any CCSD(T) has ωB97M-V's outer waters. All methods share their arrangements, which scatter by about 6 kJ/mol a solute, so small differences between members may be chance. Against 553 binding constants that were measured, or follow from measured constants, ωB97M-V's values with 12 outer waters were 2.5 powers of ten off on average (50% of their mean size), with a mean error of +1.8. The other methods' average misses were: PBE0-D3(BJ) 3.3, r²SCAN-D4 2.9, CCSD(T) 2.5 (on 131). Between like-charged cases that differ only in the ion or the ligand, the 2741 changes were off by 67% of their measured mean size, and 92% of the 1754 of a power of ten or more had the right sign. Within one oxidation state, the 2708 changes were off by 67% of their measured mean size, and 92% of the 1736 of a power of ten or more had the right sign. The check of ωB97M-V, whose marks were 2 powers of ten, 50% and 85%, was missed."], "members": [{"member": "n = 1", "note": "[Bi(H₂O)₈]³⁺ + C₂H₃O₂⁻ ⇌ [Bi(C₂H₃O₂)(H₂O)₆]²⁺ + 2 H₂O. Its record lists a doubt.", "ωB97M-V": 4.3, "PBE0-D3(BJ)": 5.1, "r²SCAN-D4": 4.3, "CCSD(T)": 6.6}, {"member": "n = 2", "note": "[Bi(C₂H₃O₂)(H₂O)₆]²⁺ + C₂H₃O₂⁻ ⇌ [Bi(C₂H₃O₂)₂(H₂O)₅]⁺ + H₂O. Its record lists a doubt.", "ωB97M-V": 5.1, "PBE0-D3(BJ)": 4.0, "r²SCAN-D4": 4.3}], "agreement": {"margin": 0.5, "all methods": {"on_each_member's_sign": {"agree": 2, "disagree": 0}, "on_each_pair's_order": {"agree": 0, "disagree": 1}}, "PBE0-D3(BJ) against ωB97M-V": {"on_each_member's_sign": {"agree": 2, "disagree": 0}, "on_each_pair's_order": {"agree": 0, "disagree": 1}, "mean_difference": -0.15, "mean_absolute_difference_as_percent_of_the_mean_size": 20.2, "mean_absolute_difference_in_changes_between_members_as_percent_of_their_mean_size": 237.5}, "r²SCAN-D4 against ωB97M-V": {"on_each_member's_sign": {"agree": 2, "disagree": 0}, "on_each_pair's_order": {"agree": 0, "disagree": 0, "too_close_to_tell": 1}, "mean_difference": -0.4, "mean_absolute_difference_as_percent_of_the_mean_size": 8.5, "mean_absolute_difference_in_changes_between_members_as_percent_of_their_mean_size": 100.0}}}, {"quantity": "log₁₀ K of binding, with no outer waters", "methods_and_checks": ["Single points in def2-TZVPD and SMD water, with any CCSD(T) in a local approximation (DLPNO) and near its basis limit, on B3LYP-D4's structures and vibrations of the lowest forms that a learned potential proposed, at 25 °C. Each species' form was chosen by ωB97M-V, allowing for outer waters, and so needn't be its lowest without them, or in another method. Against 553 binding constants that were measured, or follow from measured constants, ωB97M-V's values with no outer waters were 9.3 powers of ten off on average (185% of their mean size), with a mean error of +9.3. The other methods' average misses were: PBE0-D3(BJ) 10.0, r²SCAN-D4 10.1, LC-ωPBE-D3(BJ) 10.4, CCSD(T) 9.1 (on 188). Between like-charged cases that differ only in the ion or the ligand, the 2741 changes were off by 121% of their measured mean size, and 93% of the 1754 of a power of ten or more had the right sign. Within one oxidation state, the 2708 changes were off by 120% of their measured mean size, and 93% of the 1736 of a power of ten or more had the right sign. The check of ωB97M-V, whose marks were 2 powers of ten, 50% and 85%, was missed."], "members": [{"member": "n = 1", "note": "[Bi(H₂O)₈]³⁺ + C₂H₃O₂⁻ ⇌ [Bi(C₂H₃O₂)(H₂O)₆]²⁺ + 2 H₂O. Its record lists a doubt.", "ωB97M-V": 12.3, "PBE0-D3(BJ)": 12.3, "r²SCAN-D4": 12.6, "LC-ωPBE-D3(BJ)": 12.4, "CCSD(T)": 14.7}, {"member": "n = 2", "note": "[Bi(C₂H₃O₂)(H₂O)₆]²⁺ + C₂H₃O₂⁻ ⇌ [Bi(C₂H₃O₂)₂(H₂O)₅]⁺ + H₂O. Its record lists a doubt.", "ωB97M-V": 8.2, "PBE0-D3(BJ)": 8.2, "r²SCAN-D4": 8.8, "LC-ωPBE-D3(BJ)": 7.6}], "agreement": {"margin": 0.5, "all methods": {"on_each_member's_sign": {"agree": 2, "disagree": 0}, "on_each_pair's_order": {"agree": 1, "disagree": 0}}, "PBE0-D3(BJ) against ωB97M-V": {"on_each_member's_sign": {"agree": 2, "disagree": 0}, "on_each_pair's_order": {"agree": 1, "disagree": 0}, "mean_difference": 0.0, "mean_absolute_difference_as_percent_of_the_mean_size": 0.0, "mean_absolute_difference_in_changes_between_members_as_percent_of_their_mean_size": 0.0}, "r²SCAN-D4 against ωB97M-V": {"on_each_member's_sign": {"agree": 2, "disagree": 0}, "on_each_pair's_order": {"agree": 1, "disagree": 0}, "mean_difference": 0.45, "mean_absolute_difference_as_percent_of_the_mean_size": 4.4, "mean_absolute_difference_in_changes_between_members_as_percent_of_their_mean_size": 7.3}, "LC-ωPBE-D3(BJ) against ωB97M-V": {"on_each_member's_sign": {"agree": 2, "disagree": 0}, "on_each_pair's_order": {"agree": 1, "disagree": 0}, "mean_difference": -0.25, "mean_absolute_difference_as_percent_of_the_mean_size": 3.4, "mean_absolute_difference_in_changes_between_members_as_percent_of_their_mean_size": 17.1}}}, {"quantity": "the product's shortest bond from the centre to that ligand, in Å", "methods_and_checks": ["B3LYP-D4 in C-PCM water, with no outer waters. Each species' form was chosen by ωB97M-V, allowing for outer waters, and so needn't be its lowest without them, or in another method."], "members": [{"member": "n = 1", "note": "In [Bi(C₂H₃O₂)(H₂O)₆]²⁺.", "B3LYP-D4": 2.41}, {"member": "n = 2", "note": "In [Bi(C₂H₃O₂)₂(H₂O)₅]⁺.", "B3LYP-D4": 2.323}]}]}